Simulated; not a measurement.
{"formula": "C2H10GaN", "space_group": "C2/c", "property": "electric field gradients and quadrupole couplings", "method": {"name": "r²SCAN+rVV10", "program": "dft", "known_error": "In our tests on 74 crystals, 83 quadrupole couplings of various elements lay typically 10% from the measured ones, and within 25% four times in five, though small ones can be far off."}, "notes": ["The gradients are for atoms at rest. Vzz is the tensor's principal value of largest size. A coupling is the size of eQVzz/h, for the isotope's tabulated quadrupole moment Q (Stone, IAEA, INDC(NDS)-0833, 2021). A site's number counts its element's sites in the structure's order.", "Our tests had no ²H, and no ¹⁴N in a molecule. Where water or a CH₃, NH₃ or NH₄ group turns, a measured coupling is an average, and can be far smaller.", "The remaining notes are on the crystal's structure and ground state.", "In a crystal of molecules, the gap in r²SCAN+rVV10 was typically 35 to 45% narrower than by G₀W₀ in our tests."], "structure": {"cell": {"a": 16.448, "b": 6.163, "c": 10.087, "beta": 100.77}, "sites": [["N", "8f", 0.1394, 0.239, 0.0696], ["H", "8f", 0.0312, 0.1577, 0.1394], ["H", "8f", 0.0445, 0.1915, 0.9018], ["H", "8f", 0.0633, 0.4315, 0.171], ["H", "8f", 0.0753, 0.4672, 0.9311], ["H", "8f", 0.1076, 0.2084, 0.5472], ["H", "8f", 0.1182, 0.2182, 0.2683], ["H", "8f", 0.14, 0.2824, 0.8627], ["H", "8f", 0.1885, 0.3421, 0.0969], ["H", "8f", 0.2439, 0.0795, 0.7168], ["H", "8f", 0.2348, 0.0487, 0.4502], ["Ga", "8f", 0.1893, 0.0711, 0.5733], ["C", "8f", 0.0847, 0.2637, 0.1685], ["C", "8f", 0.0972, 0.2996, 0.9327]], "relaxed_in": "r²SCAN+rVV10", "starting_structure": "a measured one from the Crystallography Open Database"}, "values": {"sites": {"N": {"Vzz_1e21_V_per_m2": -6.61, "asymmetry": 0.35, "isotope": "14N", "quadrupole_coupling_size_MHz": 3.27, "highest_NQR_line_MHz": 2.74}, "H1": {"Vzz_1e21_V_per_m2": 2.76, "asymmetry": 0.08, "isotope": "2H", "quadrupole_coupling_size_MHz": 0.191, "highest_NQR_line_MHz": 0.146}, "H2": {"Vzz_1e21_V_per_m2": 2.75, "asymmetry": 0.07, "isotope": "2H", "quadrupole_coupling_size_MHz": 0.19, "highest_NQR_line_MHz": 0.146}, "H3": {"Vzz_1e21_V_per_m2": 2.71, "asymmetry": 0.07, "isotope": "2H", "quadrupole_coupling_size_MHz": 0.187, "highest_NQR_line_MHz": 0.144}, "H4": {"Vzz_1e21_V_per_m2": 2.7, "asymmetry": 0.07, "isotope": "2H", "quadrupole_coupling_size_MHz": 0.186, "highest_NQR_line_MHz": 0.143}, "H5": {"Vzz_1e21_V_per_m2": 1.06, "asymmetry": 0.05, "isotope": "2H", "quadrupole_coupling_size_MHz": 0.073, "highest_NQR_line_MHz": 0.056}, "H6": {"Vzz_1e21_V_per_m2": 2.71, "asymmetry": 0.07, "isotope": "2H", "quadrupole_coupling_size_MHz": 0.187, "highest_NQR_line_MHz": 0.144}, "H7": {"Vzz_1e21_V_per_m2": 2.72, "asymmetry": 0.07, "isotope": "2H", "quadrupole_coupling_size_MHz": 0.188, "highest_NQR_line_MHz": 0.145}, "H8": {"Vzz_1e21_V_per_m2": 3.16, "asymmetry": 0.08, "isotope": "2H", "quadrupole_coupling_size_MHz": 0.219, "highest_NQR_line_MHz": 0.169}, "H9": {"Vzz_1e21_V_per_m2": 1.16, "asymmetry": 0.03, "isotope": "2H", "quadrupole_coupling_size_MHz": 0.08, "highest_NQR_line_MHz": 0.061}, "H10": {"Vzz_1e21_V_per_m2": 1.04, "asymmetry": 0.09, "isotope": "2H", "quadrupole_coupling_size_MHz": 0.072, "highest_NQR_line_MHz": 0.056}, "Ga": {"Vzz_1e21_V_per_m2": 18.4, "asymmetry": 0.13, "Vzz_axis": "towards a neighbouring N", "isotope": "69Ga", "quadrupole_coupling_size_MHz": 76.0, "highest_NQR_line_MHz": 38.1}, "C1": {"Vzz_1e21_V_per_m2": 2.95, "asymmetry": 0.13}, "C2": {"Vzz_1e21_V_per_m2": 2.98, "asymmetry": 0.09}}}, "ground_state": {"method": "r²SCAN+rVV10", "program": "dft", "energy_above_hull_meV_per_atom": 162, "magnetic_order": "none"}, "notes_on_the_results": {"notes": ["Among the atoms of Ga, Vzz lies along 2 different directions.", "By Löwdin's projections, Ga's p orbital along the axis of Vzz holds 0.36 electrons, and the two across it 0.74 each on average. These counts move charge from anions to cations, so they compare only between sites with like neighbours, and to about 0.03 electron. In our tests such counts followed large changes of a gradient, but not always those of about 10%.", "The remaining notes are on the crystal's structure and ground state.", "Its volume ends 8% smaller than in the measured structure from which it began. The calculation leaves out thermal and zero-point expansion."]}, "run_times": {"this_property": ["r²SCAN+rVV10 single point with electric field gradients (56 atoms, 72 k-points): 15 s on 16 vCPUs (AMD EPYC).", "r²SCAN+rVV10 single point (56 atoms, 72 k-points): 23 s on 16 vCPUs (AMD EPYC).", "Together these used 10 vCPU-minutes."]}}